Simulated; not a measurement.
{"formula": "HfSiS", "space_group": "P4/nmm", "property": "shifts of the vibrations at Γ with pressure", "method": {"name": "harmonic modes at Γ, from force constants by perturbation theory in r²SCAN, in cells with 2% less and more volume, with the shape and atoms relaxed", "program": "The DFT code, with our own scripts for the modes and their slopes", "known_error": "In our only test on a metal, Sb, the slope was nearly twice the measured one, while in 14 insulators without moments, half of 62 measured slopes, all under 10 cm⁻¹ per GPa, were met within 0.4."}, "notes": ["A Grüneisen parameter is −d ln ν/d ln V, and a slope is that times the frequency over the bulk modulus, both at zero pressure and 0 K.", "In our tests, two codes' Grüneisen parameters differed by up to 0.15 for lines above 170 cm⁻¹, and mostly by up to 0.4 for those from 90 to 150, and none under 90 was compared. For a line near 90 cm⁻¹ that pressure softens fast, they were −5.9 and −4.4.", "In our tests on 20 non-magnetic metals in r²SCAN, 1.5 times the k-points along each axis changed the highest line's Grüneisen parameter by 3% or less in 18, and by 10 and 14% in the other two.", "The k-points can move a metal's low modes far: in our tests a denser mesh raised one by half in one metal, and made a large imaginary one real in another.", "The values leave out spin–orbit coupling."], "caution": "Some of these results are doubtful; see the notes after them.", "structure": {"origin_choice": 2, "cell": {"a": 3.528, "c": 8.019}, "sites": [["Hf", "2c", 0.25, 0.25, 0.2679], ["Si", "2a", 0.75, 0.25, 0], ["S", "2c", 0.25, 0.25, 0.6211]], "relaxed_in": "r²SCAN", "starting_structure": "a measured one from the Crystallography Open Database"}, "values": {"highest_mode_slope_cm-1_per_GPa": 5.4, "highest_mode_gruneisen_parameter": 2.1, "least_gruneisen_parameter_of_modes_from_50_cm-1": 0.81, "modes": [{"frequency_cm-1": 102, "symmetry": "Eg", "allowed_in": "Raman", "gruneisen_parameter": 1.3, "slope_cm-1_per_GPa": 0.9, "kinetic_energy_and_motion": "Hf 94%"}, {"frequency_cm-1": 154, "symmetry": "A1g", "allowed_in": "Raman", "gruneisen_parameter": 2.3, "slope_cm-1_per_GPa": 2.6, "kinetic_energy_and_motion": "Hf 95%"}, {"frequency_cm-1": 201, "symmetry": "Eu", "allowed_in": "infrared", "gruneisen_parameter": 1.11, "slope_cm-1_per_GPa": 1.6, "kinetic_energy_and_motion": "Si 85%"}, {"frequency_cm-1": 253, "symmetry": "Eu", "allowed_in": "infrared", "gruneisen_parameter": 2.25, "slope_cm-1_per_GPa": 4.1, "kinetic_energy_and_motion": "S 78%, Hf 19%; stretches Hf–S"}, {"frequency_cm-1": 262, "symmetry": "A2u", "allowed_in": "infrared", "gruneisen_parameter": 2.11, "slope_cm-1_per_GPa": 4.0, "kinetic_energy_and_motion": "S 82%, Hf 17%; stretches Hf–S"}, {"frequency_cm-1": 305, "symmetry": "A1g", "allowed_in": "Raman", "gruneisen_parameter": 1.28, "slope_cm-1_per_GPa": 2.8, "kinetic_energy_and_motion": "S 95%; stretches Hf–S"}, {"frequency_cm-1": 313, "symmetry": "Eg", "allowed_in": "Raman", "gruneisen_parameter": 1.89, "slope_cm-1_per_GPa": 4.2, "kinetic_energy_and_motion": "S 90%; stretches Hf–S"}, {"frequency_cm-1": 325, "symmetry": "B1g", "allowed_in": "Raman", "gruneisen_parameter": 0.81, "slope_cm-1_per_GPa": 1.9, "kinetic_energy_and_motion": "Si 100%"}, {"frequency_cm-1": 341, "symmetry": "A2u", "allowed_in": "infrared", "gruneisen_parameter": 1.19, "slope_cm-1_per_GPa": 2.9, "kinetic_energy_and_motion": "Si 88%"}, {"frequency_cm-1": 356, "symmetry": "Eg", "allowed_in": "Raman", "gruneisen_parameter": 2.1, "slope_cm-1_per_GPa": 5.4, "kinetic_energy_and_motion": "Si 94%; stretches Si–Si"}], "bulk_modulus_GPa": 140, "percent_change_of_axes_for_1_percent_of_volume": {"a": 0.3, "c": 0.4}}, "ground_state": {"method": "r²SCAN", "program": "dft", "energy_above_hull_meV_per_atom": 0, "magnetic_order": "none"}, "notes_on_the_results": {"notes": ["If it's really a metal, free electrons largely hide the infrared lines.", "A separate calculation of its harmonic spectrum, by frozen waves, found no imaginary mode at its own wavevectors."]}, "run_times": {"this_property": ["r²SCAN relaxation in a fixed cell, 7 runs (6 atoms, 864 k-points): from 5 s (2 steps) to 13 s (4 steps) on 16 vCPUs (AMD EPYC), summing to 67 s.", "r²SCAN DFPT Γ-point phonons with their ground state, 3 runs (6 atoms, 864 k-points): 1.9 to 2.3 min each on 16 vCPUs (AMD EPYC), summing to 6.3 min.", "Together these used 2.0 vCPU-hours."]}}